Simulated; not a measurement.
{"fragment": "CH3O", "formula": "CH3O", "covered_by": "CH3*, 6 in the cell, or 5.9 a nm²", "face": "Ru(0001)", "about": "Part of a network of reactions for the thermal atomic layer deposition of Ru on itself. The slab was cut from the crystal at rev-vdW-DF2's lattice (a = 2.711, c = 4.276 Å), and is 6.4 Å thick, with its lowest 50% of atoms held. In rev-vdW-DF2's tests of this slab with Cl, CO and an adatom, a finer k-mesh than the energies' moved an energy of adsorption by up to 0.01 eV (0.5%), a wider cell (where the site was the same) by 0.01 eV (0.6%), and more held layers by 0.07 eV (3.3%), where the percentages are of those energies' mean size.", "method": "Plane-wave PAW DFT in our DFT code. rev-vdW-DF2 made the structures and vibrations, from starts that learned potentials proposed, and r²SCAN+rVV10, optB88-vdW and RPBE are single points on those structures. optB88-vdW is close kin to rev-vdW-DF2, so their agreement shows little. RPBE has no dispersion, so it binds large fragments too weakly, to the slab and to each other. A star marks what is adsorbed. Energies are electronic, with no zero-point energy unless they say so. PET-MAD ran with D3 dispersion. The slab is Ru64, with its lowest 32 atoms held, in a cell of 1.02 nm² by 22.5 Å, with a dipole correction. Its k-mesh is 2×2 shifted for structures and 3×3 shifted for energies, which are extrapolated from a Gaussian smearing of 0.2 eV. Each energy had a search for lower electronic states. rev-vdW-DF2's also tested for a magnet, and the other methods have spin only where it found one. In a bond or a structure the slab's atoms are marked (s) and the layer's (l), and z is from the slab's highest atom under the layer alone. Atoms count as bonded within 1.22 times the sum of their covalent radii plus 0.1 Å, and hollows of different stacking aren't told apart. Wavenumbers are with the slab held still, so by the reduced mass the stretch of a bond to one of its atoms is too low, by up to about half where that atom is much the lighter. The layer is held still too, so the stretch of a heavy atom's bond to one of its light atoms can be several times too low. The layer's copies are spectators, and whatever the equation names is added to them. Every structure has that same count, which stay whole on the slab but are arranged anew, and its energy is taken against the layer alone, as its own search arranged it, which needn't be the lowest way. What is added can squeeze the spectators into the rest of a small cell, which can cost more than on a wide face at this coverage. Only a metal atom that is added, bare or in a complex, may bond to spectators, and not if one of its ligands is their like. Any other bond to one counts as another species, and so as another step. Whether such a layer would form, or last at a process's temperature, isn't tested here.", "the_layer_alone_in_rev-vdW-DF2": {"copies_by_their_bonds": {"C to 3 Ru": 4, "C to 2 Ru": 2}}, "known_errors": ["Against 9 binding energies of H, O and small molecules on Ru, Rh and Ir, derived from measurements, the mean absolute error was 0.33 eV (29% of the mean size) in rev-vdW-DF2, 0.49 (43%) in r²SCAN+rVV10, 0.33 (29%) in optB88-vdW and 0.29 (25%) in RPBE. In rev-vdW-DF2, all of them were too strong. RPBE's error is mostly that of NH₃ and two alkanes, which it binds too weakly or not at all. In rev-vdW-DF2, 7 differences between them of over 0.2 eV (0.61 on average) were 25% off, and 100% had the right sign. So rev-vdW-DF2 missed our pass mark (0.2 eV and 25%, with differences under 50% off and 85% right in sign). Trends between faces are barely tested. No measured case had a halogen, a precursor or a large ligand, or was on Mo or a compound.", "That check is of clean faces. Among spectators only two values were checked, water's binding among O on Ru and CO's barrier to burning among O on Rh (with 0.44 of a layer, against the measured 0.5), and the mean absolute error was 0.18 eV (20% of the mean size) in rev-vdW-DF2, 0.33 (37%) in r²SCAN+rVV10, 0.18 (21%) in optB88-vdW and 0.27 (30%) in RPBE. These are too few for a pass.", "A lower arrangement may exist. A fragment that is no step's reactant has seldom had such a start.", "Of 161 random states and tops on covered faces, a search twice as long from another seed found one lower by over 0.1 eV for 29 (18%), by 1.12 eV at most, and only a higher one for 25. It found one for 1 of the 2 that had none.", "In 14 random cases with no spin in the narrower cells, VASP's r²SCAN+rVV10 gave the saddles' heights over their two ends within 0.008 eV of this program's on average (1.0% of their mean size), and 0.04 eV at worst."], "search": "The learned potential PET-MAD relaxed 72 starts, and then 32 changes to the lowest. Some were set aside, as it broke up (2 starts); a spectator broke up (1 start). Another learned potential relaxed the lowest again. DFT relaxed 5 of the proposed structures.", "reaction": "CH4(g) + H2O(g) → CH3O* + 1.5 H2(g)", "its_energy_eV": {"covered": {"rev-vdW-DF2": 0.71, "r²SCAN+rVV10": 0.78, "optB88-vdW": 0.48, "RPBE": 1.49, "range": "1.01 eV, 117% of their mean size (0.30 eV without RPBE)", "signs": "agree"}, "clean": {"rev-vdW-DF2": 0.34, "r²SCAN+rVV10": 0.32, "optB88-vdW": 0.28, "RPBE": 1.18}}, "rise_from_the_clean_face_eV": {"rev-vdW-DF2": 0.37, "r²SCAN+rVV10": 0.46, "optB88-vdW": 0.2, "RPBE": 0.31, "range": "0.26 eV, 78% of their mean size (0.26 eV without RPBE)", "signs": "agree"}, "in_rev-vdW-DF2": {"bonded": "O to 2 Ru", "bonded_on_the_clean_face": "O to 3 Ru", "bonds_to_the_slab_Å": {"O5–Ru(s)": [2.13, 2.16]}, "own_bonds_Å": {"C1–H2": 1.1, "C1–H3": 1.1, "C1–H4": 1.1, "C1–O5": 1.42}, "bader_charge_e": -0.53, "bader_charges_e": {"C1": 0.5, "H2": -0.0, "H3": 0.01, "H4": 0.01, "O5": -1.04}, "work_function_eV": {"the_layer_alone": 3.84, "with_it": 3.94}, "wavenumbers_cm-1": "72 106 140 205 297 318 991 1104 1121 1399 1422 1435 2886 2944 2962", "to_the_nearest_spectators_Å": ["H2–H(l) 2.06", "H4–H(l) 2.17", "O5–H(l) 2.68"], "structure_Å": "C1 0.00 0.00 2.97; H2 1.10 0.05 3.04; H3 -0.43 0.95 3.33; H4 -0.35 -0.82 3.62; O5 -0.43 -0.25 1.64; Ru(s) -0.78 1.04 -0.03; Ru(s) 0.53 -1.22 -0.04; H(l) 1.92 1.68 2.08; H(l) -0.68 -2.66 2.52; H(l) -2.70 -1.54 2.17"}, "run_times": ["a search for a fragment's layers with the learned potential PET-MAD (120 atoms): 2,572 s on 16 vCPUs (AMD EPYC).", "anneals by molecular dynamics, and relaxations with a learned potential, and not DFT (88 atoms): 100 s on one shared H100.", "relaxations with a learned potential, and not DFT, 2 runs (88 to 93 atoms): 2 s each on one shared H100.", "rev-vdW-DF2 relaxation of a slab in our DFT code, 9 runs (88 to 93 atoms): 51 to 340 s each on 16 vCPUs (AMD EPYC, Intel Xeon).", "rev-vdW-DF2 single point on a slab in our DFT code, with a search for lower electronic states, 4 runs (88 to 93 atoms): 33 to 601 s each on 16 vCPUs (AMD EPYC, Intel Xeon).", "a search for a fragment's poses with the learned potential PET-MAD (69 atoms): 95 s on 16 vCPUs (AMD EPYC).", "a search for a fragment's poses among spectators with the learned potential PET-MAD (93 atoms): 415 s on 16 vCPUs (Intel Xeon).", "r²SCAN+rVV10 single point on a slab in our DFT code, with a search for lower electronic states, 2 runs (88 to 93 atoms): 124 to 240 s each on 16 vCPUs (AMD EPYC, Intel Xeon).", "optB88-vdW single point on a slab in our DFT code, with a search for lower electronic states, 2 runs (88 to 93 atoms): 43 to 112 s each on 16 vCPUs (AMD EPYC, Intel Xeon).", "RPBE single point on a slab in our DFT code, with a search for lower electronic states, 2 runs (88 to 93 atoms): 45 to 52 s each on 16 vCPUs (AMD EPYC, Intel Xeon).", "rev-vdW-DF2 force constants of an adsorbate by finite differences in our DFT code (93 atoms): 1,060 s on 16 vCPUs (Intel Xeon)."]}